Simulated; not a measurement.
{"formula": "YNiSb", "space_group": "F-43m", "property": "the paramagnet's gap, local moments and mass enhancement, from its d electrons' repulsion", "method": {"name": "DFT+DMFT, starting from the crystal as relaxed in r²SCAN", "program": "w2dynamics 1.1.5; Quantum ESPRESSO 7.5; TRIQS 4.0.2", "settings": {"double_counting": "fixed", "bands": "pbesol", "kelvin": 600, "anion_u": true}, "run_in": "PBEsol+DMFT at 600 K with a fixed double counting", "by_quantity": ["band gap: PBEsol+DMFT at 600 K with a fixed double counting, paramagnetic"], "in_general": "Dynamical mean-field theory solves open d shells' density–density repulsion by quantum Monte Carlo, without magnetic order, spin–orbit coupling or correlations between atoms. It starts from DFT, with a fixed U lowering anions' p levels. U is from linear response (±0.5 eV), and J 70% of the atom's. Gaps are mostly within 1 eV of measurement (Fe₂O₃'s is nearly doubled), γ within about threefold. Some Mott insulators stay metallic. This calculation starts from PBEsol's bands. In our tests its gaps on r²SCAN's and PBEsol's bands differed by up to about 0.8 eV, either way. On r²SCAN's its γ was lower in 9 of 10 metals, typically by 15%, and so further below measurement in 8. On r²SCAN's bands over a third of the high-spin oxides of Mn, Fe and Co didn't settle, and so got no values. On PBEsol's, the fluoride MnF₂'s gap is 2 to 4 eV too narrow. Quantum ESPRESSO gives the bands and U. TRIQS gives the orbitals and lattice sums, and w2dynamics the Monte Carlo, which TRIQS repeats. Our own scripts run the loop, fit the self-energy, and derive gaps, masses and γ.", "caveats": ["A broad band may give none, though it holds many states. The gap is found from a self-energy that is continued from imaginary frequencies, so gaps that differ by under about 0.4 eV may differ only by noise.", "Hund's coupling, the double counting and the use of a U on anions were chosen here to suit measured gaps, masses and heat capacities, perhaps including this crystal's."]}, "notes": ["DFT+DMFT of the paramagnet at 600 K, by w2dynamics and TRIQS on Quantum ESPRESSO's PBEsol bands without spin. The p levels are lowered by a fixed U, from linear response in other compounds: 2 eV on Sb. The d shells have U from linear response and J at 70% of the free atom's: 8.4 and 0.93 eV for Ni. The double counting is fixed at the bands' own d counts, which holds the shells near those, in place of the density's feedback."], "structure": {"cell": {"a": 6.33}, "sites": [["Y", "4a", 0, 0, 0], ["Ni", "4c", 0.25, 0.25, 0.25], ["Sb", "4b", 0.5, 0.5, 0.5]], "relaxed_in": "r²SCAN", "starting_structure": "a measured one from the Crystallography Open Database"}, "values": {"paramagnet's_state_by_DMFT_(insulator_semimetal_bad_metal_damped_metal_or_Fermi_liquid)": "insulator", "paramagnet's_gap_by_DMFT_in_eV": 0.3, "magnetic_ions'_share_of_the_states_at_the_poorer_edge_of_the_gap_by_DMFT_taken_as_0_if_there_is_no_gap_or_a_wide_band_sets_it_in_%": 0, "mass_enhancement_by_DMFT": null, "electronic_heat_capacity_coefficient_γ_by_DMFT_per_formula_unit_in_mJ/(mol_K²)": null, "paramagnet's_largest_lasting_local_moment_along_one_axis_by_DMFT_in_μB": 0.0, "largest_instantaneous_local_moment_along_one_axis_by_DMFT_in_μB": 0.95}, "notes_on_the_results": {"notes": ["The paramagnet is an insulator, with a gap of 0.3 eV, where the bands have a gap of 0.3 eV. In their nearest 0.5 eV, the main bodies of states are 43% Ni d on the filled side and 30% Ni d on the empty one. They begin 0.2 eV further apart than the gap's edges, so the few states that set it may be of another kind.", "Ni's d shell holds 9.09 electrons with its share of the bonds (9.00 in the bands), and that number fluctuates by ±0.65. Electrons in each orbital: t₂ 1.82 × 3; e 1.81 × 2.", "Ni's moment is 0.95 μB at any instant, as a root mean square along one axis, and 0.01 μB of that lasts rather than being screened. Its d states peak at about −1.3 eV from the middle of the gap. Peaks that lie over 1 eV away are rough, and may merge. A broad band may give none, though it holds many states. The gap is found from a self-energy that is continued from imaginary frequencies, so gaps that differ by under about 0.4 eV may differ only by noise."], "on_the_method": {"caveats": ["In their nearest 0.5 eV, the main bodies of states are 43% Ni d on the filled side and 30% Ni d on the empty one. They begin 0.2 eV further apart than the gap's edges, so the few states that set it may be of another kind."]}}, "run_times": {"this_calculation": ["Quantum ESPRESSO, DFPT@PBEsol linear-response Hubbard U with its ground state (3 atoms, 1 perturbed atom, coarse k- and q-meshes): 28 s on 16 vCPUs (Intel Xeon)."]}}